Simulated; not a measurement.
{"formula": "Ti4V2O9", "space_group": "Cc", "property": "electric field gradients and quadrupole couplings", "method": {"name": "r²SCAN+U (U = 1.4 eV on Ti and 1 eV on V)", "program": "dft", "known_error": "In our tests on 74 crystals, none a known magnet or with a U, 83 quadrupole couplings lay typically 10% from the measured ones, but small ones can be far off, and in four salts with nearly degenerate d orbitals Fe's Mössbauer splittings were mostly 1.6 to 3 times too large."}, "notes": ["The gradients are for atoms at rest. Vzz is the tensor's principal value of largest size. A coupling is the size of eQVzz/h, for the isotope's tabulated quadrupole moment Q (Stone, IAEA, INDC(NDS)-0833, 2021). A site's number counts its element's sites in the structure's order.", "The gradients are those of the magnetic state, whose order, uneven filling of the orbitals or slight distortion can give a site a gradient or an asymmetry that the structure's symmetry forbids. Where it makes a site's atoms differ, the largest is given. An NQR line leaves out the hyperfine field of that order, which would split it.", "The remaining notes are on the crystal's structure and ground state.", "In our tests on oxides, the gap in r²SCAN with a U missed measured ones by 0.5 eV on average, and was about as often too wide as too narrow.", "r²SCAN+U can choose the wrong magnetic order, or give one to a crystal that really has none.", "With a U, an order of the d orbitals can distort a crystal far more than it really does."], "caution": "Some of these results are doubtful; see the notes after them.", "values": {"sites": {"Ti1": {"Vzz_1e21_V_per_m2": -1.37, "asymmetry": 0.24, "isotope": "49Ti", "quadrupole_coupling_size_MHz": 8.19, "highest_NQR_line_MHz": 1.74}, "Ti2": {"Vzz_1e21_V_per_m2": -1.77, "asymmetry": 0.96, "isotope": "49Ti", "quadrupole_coupling_size_MHz": 10.6, "highest_NQR_line_MHz": 2.04}, "Ti3": {"Vzz_1e21_V_per_m2": 5.52, "asymmetry": 0.13, "isotope": "49Ti", "quadrupole_coupling_size_MHz": 32.9, "highest_NQR_line_MHz": 7.05}, "Ti4": {"Vzz_1e21_V_per_m2": 3.72, "asymmetry": 0.23, "isotope": "49Ti", "quadrupole_coupling_size_MHz": 22.2, "highest_NQR_line_MHz": 4.74}, "V1": {"Vzz_1e21_V_per_m2": 0.73, "asymmetry": 0.21, "Vzz_axis": "at 74° to its shortest bond (to O)", "isotope": "51V", "quadrupole_coupling_size_MHz": 0.918, "highest_NQR_line_MHz": 0.196}, "V2": {"Vzz_1e21_V_per_m2": 0.78, "asymmetry": 0.9, "Vzz_axis": "at 81° to its shortest bond (to O)", "isotope": "51V", "quadrupole_coupling_size_MHz": 0.98, "highest_NQR_line_MHz": 0.192}, "O1": {"Vzz_1e21_V_per_m2": -2.77, "asymmetry": 0.2, "isotope": "17O", "quadrupole_coupling_size_MHz": 1.71, "highest_NQR_line_MHz": 0.509}, "O2": {"Vzz_1e21_V_per_m2": -2.99, "asymmetry": 0.27, "isotope": "17O", "quadrupole_coupling_size_MHz": 1.85, "highest_NQR_line_MHz": 0.548}, "O3": {"Vzz_1e21_V_per_m2": -2.94, "asymmetry": 0.34, "isotope": "17O", "quadrupole_coupling_size_MHz": 1.82, "highest_NQR_line_MHz": 0.534}, "O4": {"Vzz_1e21_V_per_m2": -2.52, "asymmetry": 0.52, "isotope": "17O", "quadrupole_coupling_size_MHz": 1.56, "highest_NQR_line_MHz": 0.447}, "O5": {"Vzz_1e21_V_per_m2": -2.6, "asymmetry": 0.24, "isotope": "17O", "quadrupole_coupling_size_MHz": 1.61, "highest_NQR_line_MHz": 0.478}, "O6": {"Vzz_1e21_V_per_m2": -2.6, "asymmetry": 0.69, "isotope": "17O", "quadrupole_coupling_size_MHz": 1.61, "highest_NQR_line_MHz": 0.449}, "O7": {"Vzz_1e21_V_per_m2": -2.82, "asymmetry": 0.1, "isotope": "17O", "quadrupole_coupling_size_MHz": 1.74, "highest_NQR_line_MHz": 0.522}, "O8": {"Vzz_1e21_V_per_m2": -2.47, "asymmetry": 0.64, "isotope": "17O", "quadrupole_coupling_size_MHz": 1.53, "highest_NQR_line_MHz": 0.429}, "O9": {"Vzz_1e21_V_per_m2": -2.76, "asymmetry": 0.43, "isotope": "17O", "quadrupole_coupling_size_MHz": 1.71, "highest_NQR_line_MHz": 0.495}}}, "structure": {"cell": {"a": 8.812, "b": 5.121, "c": 14.045, "beta": 90.64}, "sites": [["Ti", "4a", 0, 0.0002, 0], ["Ti", "4a", 0.0005, 0.0136, 0.295], ["Ti", "4a", 0.3325, 0.0097, 0.134], ["Ti", "4a", 0.3393, 0.0008, 0.8361], ["V", "4a", 0.1687, 0.4951, 0.4676], ["V", "4a", 0.171, 0.4874, 0.661], ["O", "4a", 0.0123, 0.3241, 0.5641], ["O", "4a", 0.1495, 0.1365, 0.398], ["O", "4a", 0.1665, 0.1844, 0.0653], ["O", "4a", 0.1782, 0.1336, 0.737], ["O", "4a", 0.334, 0.3411, 0.5632], ["O", "4a", 0.3437, 0.3186, 0.2356], ["O", "4a", 0.3567, 0.3516, 0.8992], ["O", "4a", 0.4841, 0.1583, 0.7313], ["O", "4a", 0.4973, 0.1987, 0.3964]], "relaxed_in": "r²SCAN+U (U = 1.4 eV on Ti and 1 eV on V)", "starting_structure": "a calculated one from the Alexandria database"}, "ground_state": {"method": "r²SCAN+U", "program": "dft", "energy_above_hull_meV_per_atom": 9, "magnetic_order": "antiferromagnetic"}, "notes_on_the_results": {"notes": ["By Löwdin's projections, V1's d orbitals hold 3.53 electrons, and dxy + dx²−y² − (dxz + dyz)/2 − dz² is −0.02, with z along the axis of Vzz; V2's d orbitals hold 3.55 electrons, and dxy + dx²−y² − (dxz + dyz)/2 − dz² is 0.00, with z along the axis of Vzz. These counts move charge from anions to cations, so they compare only between sites with like neighbours, and to about 0.03 electron. A positive imbalance makes Vzz more positive, but uneven p orbitals, which aren't counted, often outweigh it.", "Where the asymmetry is near 1, Vzz's sign and axis say little.", "The remaining notes are on the crystal's structure and ground state.", "The crystal's relaxation began in space group P-3c1 with 30 atoms in the primitive cell, and didn't keep that symmetry.", "The electrons with a U may settle in several states, and this is the lowest that a search found in this cell."]}, "run_times": {"this_property": ["r²SCAN+U single point with electric field gradients (60 atoms, 60 k-points, spin-polarised): 4.7 min on 16 vCPUs (AMD EPYC).", "r²SCAN+U single point (60 atoms, 60 k-points, spin-polarised): 4.9 min on 16 vCPUs (AMD EPYC).", "Together these used 2.6 vCPU-hours."]}}